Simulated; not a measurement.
{"formula": "CaMg2Al9", "space_group": "R-3m", "property": "orbital make-up of the electronic states", "method": {"name": "r²SCAN, with Löwdin's projections of the states", "program": "our DFT code", "known_error": "In our tests on 61 crystals, our DFT code and VASP agreed within 0.05 eV on a centre and 1 point on a share nine times in ten, but another choice of orbitals often changes a share by 10 to 60% of itself, and typically moves a centre by 0.1 eV, or by 0.3 for an early metal's d and 0.7 for a metal's p."}, "notes": ["Our DFT code projects the states on free atoms' orbitals, made orthogonal by Löwdin's method, and our own script averages over energy, so counts and shares are approximate.", "A shell's centre is the mean energy of the middle 80% of its filled states, over all its element's atoms, and its marks are the means around their 10% and 90% points. Its count includes its share of the bonds, so a formally empty shell has one too.", "Energies are from the Fermi level, and states are counted down to −17 eV. A shell may have gaps between its marks, so its centre is a mean and needn't be a level. Weight in a distant band can pull a mark far out, and the centre too.", "Densities of states are of both spins, and are converged to about 5%, except beside narrow peaks and in dips. Those at the Fermi level are averaged over about 0.1 eV, so beside a steep edge they take in its tail.", "The rest of the states lies in shells that aren't named, such as most elements' outer s, or in no orbital, as between the atoms. Most metals' empty p shells aren't projected on, so their neighbours' counts and shares take in part of that weight.", "The empty d shell of Ca is projected on for the shares, and not for the counts.", "The d shell of Ca is wide enough to take in part of the neighbours' states, so its weight at the Fermi level can be too high."], "structure": {"cell": {"a": 5.476, "c": 26.315}, "sites": [["Ca", "3a", 0, 0, 0], ["Mg", "6c", 0, 0, 0.1449], ["Al", "3b", 0, 0, 0.5], ["Al", "6c", 0, 0, 0.3347], ["Al", "18h", 0.1643, 0.8357, 0.2487]], "relaxed_in": "r²SCAN", "starting_structure": "a calculated one from the Alexandria database"}, "values": {"filled_shells": {"Al 3p": {"electrons_per_atom": 2.4, "centre_eV": -3.78, "lower_mark_eV": -7.9, "upper_mark_eV": -0.7}}, "states_at_the_fermi_level_per_eV_per_atom": 0.42, "mean_states_per_eV_per_atom_in_ranges_from_the_fermi_level": {"−1.5 to 0 eV": 0.38, "−0.3 to 0 eV": 0.37, "0 to 0.3 eV": 0.42, "0 to 1.5 eV": 0.41}, "shares_at_the_fermi_level_percent": {"Al 3p": 56, "Ca 3d": 8, "the rest": 36}, "states_at_the_fermi_level_per_eV_per_atom_of_its_element": {"Ca 3d": 0.43, "Al 3p": 0.31}}, "ground_state": {"method": "r²SCAN", "program": "our DFT code", "energy_above_hull_meV_per_atom": 29, "magnetic_order": "none"}, "notes_on_the_results": {"notes": ["Within 1.5 eV of the Fermi level the density of states, per eV and atom and averaged over about 0.1 eV, is highest (0.46) at +0.30 eV. Within 1.5 eV of the Fermi level it is lowest (0.26) at −1.45 eV."]}, "run_times": {"this_property": ["Our DFT code, r²SCAN single point with density of states, 2 runs (12 atoms, 8×8×8 k-mesh, 14×14×14 k-mesh for the density of states): 17 to 19 s each on 16 vCPUs (AMD EPYC).", "Of these, the runs added for the analysis of the shells (methods run: r²SCAN) used 4.5 vCPU-minutes.", "Of these, the runs added for the analysis of the Fermi level (methods run: r²SCAN) used 5.1 vCPU-minutes.", "A calculation may also rest on runs that weren't added for it."]}}